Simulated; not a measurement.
{"formula": "Si", "crystal": "Si", "space_group": "Fd-3m", "property": "how much a point defect lowers the lattice thermal conductivity", "of": {"defect": "Be on Si's site", "site": "8a (0.125, 0.125, 0.125)", "charge": -2, "unpaired_electrons": 0, "guest's_distance_from_that_site_in_r²SCAN_Å": 0.0, "masses_amu": {"Be": 9.0, "Si": 28.1}, "1e20_per_cm3_as_percent_of_the_atoms": 0.2}, "series": ["Defects on Si's site in Si, at a charge of −2, as scatterers of heat", "Be on Si's site in Si, at each charge, as a scatterer of heat", "Be on Si's site in different crystals, at a charge of −2, as a scatterer of heat"], "method": {"programs": "VASP 6.6.1 for the forces, phono3py 4.13 for three-phonon scattering and the Boltzmann equation, FourPhonon 1.3 for four-phonon scattering, and our own scripts for the sum over the three lowest branches, isotope scattering (by Tamura's formula), relaxations, force constants and T-matrix", "steps": ["The defect's spin and starting structure were taken from a separate search of ours in VASP, among several structures. By that search's energies in r²SCAN, set against HSE06's band edges, this is its stable charge for Fermi levels from 0.47 to 1.14 eV above the valence-band top, in a gap of 1.14 eV.", "It was relaxed in r²SCAN in supercells of 64 and 216 sites, and from r²SCAN's structure in HSE06 and in PBEsol in 64, each at that method's own lattice constants, in a uniform background charge. Since one k-point can distort a defect in the small supercell, r²SCAN relaxed it there with 4 symmetric ones, and the force that one alone then leaves was taken out of the other two methods' relaxations. Its distances and stretching constants are given for the large supercell in r²SCAN, and for the small one in the other two.", "In each of those, force constants were calculated for the guest and its first neighbours, and for any far-moved or spin-bearing atoms and their neighbours, by moves of ±0.02 Å, with symmetry used for equivalent atoms. In r²SCAN's small supercell that was done for the nearest 17 atoms, out to about the second neighbours, and every method takes the outer ones' part from there. HSE06 and PBEsol take the change from the small supercell to the large one from r²SCAN. Further out, to about 11 Å, the change in the force constants comes from the defect's strain and the pure crystal's third-order constants.", "Each phonon's rate of scattering is the T-matrix's, which holds to all orders for one defect in an endless crystal (after Mingo and others, 2010). It's averaged over the defect's orientations, multiplied by the concentration, and added to the phonon's other rates. A rate that is given for a frequency is a weighted mean over the phonons within about 12% of it, each scaled to it as the fourth power (or within about 20% and as the square, for the pure crystal's). So near a sharp resonance it can be far from the rate at that very frequency. Mass and bonds interfere, so their separate parts don't add up to the whole. A resonance here is a frequency at which one scattering channel's phase shift rises through an odd multiple of π/2, where that channel scatters as strongly as it can. It may be sharp or very broad, and is counted only if the shift goes on by at least 0.1π before it falls back. The shifts are found with the crystal's spectrum smoothed over about 0.2% of its highest frequency, so a resonance that needs a sharper feature of that spectrum, such as a flat band's edge, isn't counted. In 200 tests on coarser grids of frequencies and wavevectors, 96% gave the same result within 3%. In the others the lowest resonance moved by up to 60%, or was found on only one grid.", "The pure crystal was relaxed in each method, at 0 K and with no thermal expansion. HSE06's was relaxed in r²SCAN with the hybrid's change in the forces and stress added, as found in a supercell of 64 atoms.", "Its harmonic force constants come from moving each atom by ±0.02 Å, in r²SCAN in a supercell of 216 atoms. HSE06's and PBEsol's are those, plus the method's own difference from r²SCAN in 64 atoms. Each supercell has one k-point, away from Γ, and a cutoff of 420 eV.", "Its third- and fourth-order constants were fitted to the forces in small, randomly shaken supercells, in r²SCAN and in PBEsol. HSE06 has no fit of its own. It takes r²SCAN's, with the third order multiplied by 1.02, the ratio of the two methods' cubic forces in one shaken supercell.", "The conductivity is the lattice's alone, with three-phonon, four-phonon and natural isotope scattering, and is a mean over directions unless one is named. Relaxation times were summed over a mesh of 29,791 wavevectors, except in the three lowest branches, which our own script summed over 6,000 distinct ones that crowd towards Γ. There the three- and four-phonon rates are interpolated, with the three-phonon ones near Γ calculated on meshes two and four times as fine. For longer waves than were calculated, both are taken to fall as the square of the frequency. What the full solution of the Boltzmann equation adds to the relaxation times' result was taken from a mesh of 9,261 wavevectors, and the tunnelling between branches was added."], "known_error": "This method missed our pass mark against measurements at 300 K. For 11 impurities that give few free carriers, r²SCAN's added thermal resistivity is typically off by a factor of 1.6, either way, where the mark was 1.5. The worst three are off by 2.5 to 3, and the conductivity itself typically by 22%. Of 21 pairs of their samples that differ clearly, 15 are in the right order. A twelfth impurity gave no result. It's much worse for dopants that give free carriers. For five in Si, 3C-SiC and GaN, the measured added resistivity is typically four times r²SCAN's, and can be far more, probably because the carriers' own scattering is left out. So these values aren't those of a crystal with that many free carriers. The change in the force constants is cut off beyond the nearest atoms, in every method alike. Against r²SCAN's own forces for a frozen sound wave, on ten dopants, that put the bonds' part of the scattering off by about 10% in the middle of the acoustic band, and by a typical factor of 1.5 (2.7 at worst) at the lowest frequencies tested, either way. Against published calculations of 12 defects, r²SCAN's added resistivity is within 40% for nine. For three shallow dopants it's about two to four times smaller than theirs, which we haven't explained."}, "results": {"r²SCAN": {"mean_conductivity_at_300_K_without_free_carriers_W_per_m_K": {"pure": 159, "1e17 per cm³": 159, "1e18 per cm³": 158, "1e19 per cm³": 155, "1e20 per cm³": 128, "1e21 per cm³": 64.3}, "defects_per_cm3_that_lower_it_by": {"a tenth": 4.3e+19, "half": 5.8e+20}, "with_1e20_defects_per_cm3": {"fall_at_300_K_percent": 19, "added_thermal_resistivity_at_300_K_m_K_per_kW": 1.5, "conductivity_at_300_K_with_part_of_the_scattering_W_per_m_K": {"the change of mass alone": 136, "the change of the bonds alone": 128}, "other_conductivities_W_per_m_K": {"at 200 K": {"pure": 285, "with_defects": 209}, "at 400 K": {"pure": 110, "with_defects": 93.6}, "at 600 K": {"pure": 67.1, "with_defects": 60.1}, "with boundaries that limit free paths to 20 nm, at 300 K": {"pure": 17.9, "with_defects": 16.3}, "with boundaries that limit free paths to 100 nm, at 300 K": {"pure": 46.2, "with_defects": 38.2}, "with boundaries that limit free paths to 1000 nm, at 300 K": {"pure": 95.0, "with_defects": 73.3}}, "below_which_half_of_the_heat_is_carried_by_relaxation_times_at_300_K": {"frequency_THz": {"pure": 3.1}, "free_path_nm": {"pure": 370}}, "mean_scattering_rates_of_phonons_at_300_K_per_ns": {"1 THz": {"by_the_defects": 0.03, "by_their_mass_alone": 0.012, "by_their_bonds_alone": 0.019, "in_the_pure_crystal": 0.95}, "1.5 THz": {"by_the_defects": 0.15, "by_their_mass_alone": 0.061, "by_their_bonds_alone": 0.1, "in_the_pure_crystal": 2.5}, "2 THz": {"by_the_defects": 0.49, "by_their_mass_alone": 0.2, "by_their_bonds_alone": 0.34, "in_the_pure_crystal": 5.5}, "3 THz": {"by_the_defects": 3.1, "by_their_mass_alone": 1.3, "by_their_bonds_alone": 2.9, "in_the_pure_crystal": 14}, "4 THz": {"by_the_defects": 13, "by_their_mass_alone": 7.2, "by_their_bonds_alone": 22, "in_the_pure_crystal": 41}, "6 THz": {"by_the_defects": 23, "by_their_mass_alone": 30, "by_their_bonds_alone": 27, "in_the_pure_crystal": 53}}}, "lowest_resonance": "none up to 8 THz, below which over 90% of the pure crystal's heat is carried", "the_guest's_neighbours": [{"to": "4 Si", "distance_Å": 2.21, "stretching_constant_eV_per_Å2": 5.7}], "Si's_neighbours_in_the_pure_crystal": [{"to": "4 Si", "distance_Å": 2.36, "stretching_constant_eV_per_Å2": 7.8}], "principal_stiffnesses_against_moving_that_atom_alone_eV_per_Å2": {"Be": [9.6, 9.6, 9.6], "Si in the pure crystal": [13.8, 13.8, 13.8]}}, "HSE06": {"mean_conductivity_at_300_K_without_free_carriers_W_per_m_K": {"pure": 167, "1e17 per cm³": 167, "1e18 per cm³": 167, "1e19 per cm³": 163, "1e20 per cm³": 135, "1e21 per cm³": 67.9}, "defects_per_cm3_that_lower_it_by": {"a tenth": 4.2e+19, "half": 5.9e+20}, "with_1e20_defects_per_cm3": {"fall_at_300_K_percent": 19, "added_thermal_resistivity_at_300_K_m_K_per_kW": 1.4, "conductivity_at_300_K_with_part_of_the_scattering_W_per_m_K": {"the change of mass alone": 144, "the change of the bonds alone": 136}, "other_conductivities_W_per_m_K": {"at 200 K": {"pure": 302, "with_defects": 221}, "at 400 K": {"pure": 116, "with_defects": 98.5}, "at 600 K": {"pure": 70.9, "with_defects": 63.5}, "with boundaries that limit free paths to 20 nm, at 300 K": {"pure": 18.1, "with_defects": 16.4}, "with boundaries that limit free paths to 100 nm, at 300 K": {"pure": 46.6, "with_defects": 38.4}, "with boundaries that limit free paths to 1000 nm, at 300 K": {"pure": 97.0, "with_defects": 74.6}}, "below_which_half_of_the_heat_is_carried_by_relaxation_times_at_300_K": {"frequency_THz": {"pure": 3.0}, "free_path_nm": {"pure": 440}}, "mean_scattering_rates_of_phonons_at_300_K_per_ns": {"1 THz": {"by_the_defects": 0.029, "by_their_mass_alone": 0.012, "by_their_bonds_alone": 0.018, "in_the_pure_crystal": 0.88}, "1.5 THz": {"by_the_defects": 0.14, "by_their_mass_alone": 0.06, "by_their_bonds_alone": 0.095, "in_the_pure_crystal": 2.3}, "2 THz": {"by_the_defects": 0.46, "by_their_mass_alone": 0.2, "by_their_bonds_alone": 0.32, "in_the_pure_crystal": 5.0}, "3 THz": {"by_the_defects": 2.9, "by_their_mass_alone": 1.2, "by_their_bonds_alone": 2.8, "in_the_pure_crystal": 13}, "4 THz": {"by_the_defects": 13, "by_their_mass_alone": 7.2, "by_their_bonds_alone": 22, "in_the_pure_crystal": 39}, "6 THz": {"by_the_defects": 24, "by_their_mass_alone": 30, "by_their_bonds_alone": 27, "in_the_pure_crystal": 56}}}, "lowest_resonance": "none up to 7.9 THz, below which over 90% of the pure crystal's heat is carried", "the_guest's_neighbours": [{"to": "4 Si", "distance_Å": 2.2, "stretching_constant_eV_per_Å2": 5.9}], "Si's_neighbours_in_the_pure_crystal": [{"to": "4 Si", "distance_Å": 2.35, "stretching_constant_eV_per_Å2": 8.1}], "principal_stiffnesses_against_moving_that_atom_alone_eV_per_Å2": {"Be": [10.1, 10.1, 10.1], "Si in the pure crystal": [14.3, 14.3, 14.3]}}, "PBEsol": {"mean_conductivity_at_300_K_without_free_carriers_W_per_m_K": {"pure": 127, "1e17 per cm³": 127, "1e18 per cm³": 127, "1e19 per cm³": 124, "1e20 per cm³": 105, "1e21 per cm³": 54.6}, "defects_per_cm3_that_lower_it_by": {"a tenth": 4.8e+19, "half": 6.7e+20}, "with_1e20_defects_per_cm3": {"fall_at_300_K_percent": 18, "added_thermal_resistivity_at_300_K_m_K_per_kW": 1.7, "conductivity_at_300_K_with_part_of_the_scattering_W_per_m_K": {"the change of mass alone": 113, "the change of the bonds alone": 106}, "other_conductivities_W_per_m_K": {"at 200 K": {"pure": 231, "with_defects": 172}, "at 400 K": {"pure": 87.3, "with_defects": 75.4}, "at 600 K": {"pure": 52.9, "with_defects": 48.1}, "with boundaries that limit free paths to 20 nm, at 300 K": {"pure": 15.3, "with_defects": 14.0}, "with boundaries that limit free paths to 100 nm, at 300 K": {"pure": 36.2, "with_defects": 30.5}, "with boundaries that limit free paths to 1000 nm, at 300 K": {"pure": 73.1, "with_defects": 57.9}}, "below_which_half_of_the_heat_is_carried_by_relaxation_times_at_300_K": {"frequency_THz": {"pure": 2.6}, "free_path_nm": {"pure": 540}}, "mean_scattering_rates_of_phonons_at_300_K_per_ns": {"1 THz": {"by_the_defects": 0.042, "by_their_mass_alone": 0.014, "by_their_bonds_alone": 0.029, "in_the_pure_crystal": 1.1}, "1.5 THz": {"by_the_defects": 0.22, "by_their_mass_alone": 0.075, "by_their_bonds_alone": 0.16, "in_the_pure_crystal": 2.8}, "2 THz": {"by_the_defects": 0.71, "by_their_mass_alone": 0.25, "by_their_bonds_alone": 0.56, "in_the_pure_crystal": 6.3}, "3 THz": {"by_the_defects": 7.3, "by_their_mass_alone": 2.3, "by_their_bonds_alone": 12, "in_the_pure_crystal": 21}, "4 THz": {"by_the_defects": 24, "by_their_mass_alone": 12, "by_their_bonds_alone": 38, "in_the_pure_crystal": 66}, "6 THz": {"by_the_defects": 27, "by_their_mass_alone": 42, "by_their_bonds_alone": 34, "in_the_pure_crystal": 84}}}, "lowest_resonance": "none up to 7 THz, below which over 90% of the pure crystal's heat is carried", "the_guest's_neighbours": [{"to": "4 Si", "distance_Å": 2.19, "stretching_constant_eV_per_Å2": 6.0}], "Si's_neighbours_in_the_pure_crystal": [{"to": "4 Si", "distance_Å": 2.35, "stretching_constant_eV_per_Å2": 7.7}], "principal_stiffnesses_against_moving_that_atom_alone_eV_per_Å2": {"Be": [9.8, 9.8, 9.8], "Si in the pure crystal": [13.1, 13.1, 13.1]}}}, "agreement": "At 300 K, 1e20 of these defects per cm³ lower the mean conductivity by 19% in r²SCAN, 19% in HSE06 and 18% in PBEsol. So the methods agree closely on the added resistivity, whose largest value is 1.18 times the smallest. Beside that of the Si that it replaces, the guest's mean stiffness is 30% lower in r²SCAN, 29% lower in HSE06 and 25% lower in PBEsol. In r²SCAN and HSE06 the changes of mass and of the bonds scatter about equally; in PBEsol the change of the bonds alone scatters more than that of mass. None of them has a resonance in the range that was searched.", "structure": {"host": {"cell_in_Å": {"r²SCAN": {"a": 5.44}, "HSE06": {"a": 5.432}, "PBEsol": {"a": 5.436}}, "sites_in_r²SCAN": [["Si", "8a", 0.125, 0.125, 0.125]], "origin_choice": 2, "starting_structure": "a measured one from the Crystallography Open Database"}, "the_guest's_place_in_r²SCAN_as_fractions_of_the_cell": [0.125, 0.125, 0.125], "nearby_atoms_in_r²SCAN_in_Å_from_the_guest_with_x_along_a_and_y_in_the_plane_of_a_and_b": [["Be", 0.0, 0.0, 0.0], ["Si", 1.27, -1.27, 1.28], ["Si", 1.27, 1.28, -1.27], ["Si", -1.28, 1.28, 1.28], ["Si", -1.28, -1.27, -1.27], ["Si", -0.03, 2.69, 2.69], ["Si", -0.03, -2.69, -2.69], ["Si", -2.69, -2.69, -0.03], ["Si", -2.69, 0.03, 2.69], ["Si", 2.69, 2.69, -0.03], ["Si", 2.69, 0.03, -2.69], ["Si", 0.03, 2.69, -2.69], ["Si", -2.69, -0.03, -2.69], ["Si", -2.69, 2.69, 0.03], ["Si", 0.03, -2.69, 2.69], ["Si", 2.69, -2.69, 0.03], ["Si", 2.69, -0.03, 2.69]]}, "notes": {"on all the methods": ["These values are for this defect alone, spread at random, with no clusters or precipitates. The higher concentrations may be far more than the crystal can dissolve.", "A charged defect comes with free carriers or with other defects that balance its charge, and their own scattering is left out, as is any heat that carriers conduct. For a shallow dopant, the free carriers can scatter more than the dopant does.", "Spin–orbit coupling is left out.", "In r²SCAN, the added resistivity at 1e20 per cm³ changes by 1.7% without the finest mesh of wavevectors, by relaxation times, and by 9.4% if the second neighbours' own force constants come from the strain alone.", "The pure crystal's own force constants and scattering rates were calculated once beforehand, in 83 core-hours, which the runs below leave out.", "VASP prints its BRMIX warning once in a charged cell's first, rough run, since that starts from neutral atoms' density. That one is harmless."], "on r²SCAN": ["Left free, it lost some of the symmetry of r²SCAN's structure in the small supercell, but gained under 1 meV by that. The single k-point lacks that symmetry too and is the likely cause, so it was relaxed again with the symmetry held, and that is the structure used."]}, "run_times": ["r²SCAN relaxation in VASP, 3 runs (64 to 216 atoms): 280 to 956 s each on 32 vCPUs (AMD EPYC).", "r²SCAN relaxation in VASP (64 atoms): 64 s on 16 vCPUs (AMD EPYC).", "r²SCAN force constants in VASP (64 atoms): 392 s on 16 vCPUs (AMD EPYC).", "the change in the force constants, and the supercell's stability, 4 runs: 1 to 2 s each on 4 vCPUs (AMD EPYC, Intel Xeon).", "r²SCAN force constants in VASP, 2 runs (216 atoms): 855 to 934 s each on 32 vCPUs (AMD EPYC, Intel Xeon).", "the T-matrix, and the Boltzmann equation in phono3py, 3 runs: 311 to 443 s each on 16 vCPUs (AMD EPYC, Intel Xeon).", "the scattering's phase shifts, for any resonances, 3 runs: 78 to 103 s each on 16 vCPUs (AMD EPYC).", "HSE06 relaxation in VASP (64 atoms): 398 s on 16 vCPUs (AMD EPYC).", "HSE06 force constants in VASP (64 atoms): 695 s on 16 vCPUs (AMD EPYC).", "PBEsol relaxation in VASP (64 atoms): 38 s on 16 vCPUs (AMD EPYC).", "PBEsol force constants in VASP (64 atoms): 92 s on 16 vCPUs (Intel Xeon)."]}